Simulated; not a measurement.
{"formula": "BaRuIn4", "space_group": "Pmma", "property": "plasma frequency and Fermi velocity", "method": {"name": "r²SCAN", "program": "The DFT code and BoltzTraP2 26.3.1", "known_error": "In our tests on 28 metals, its plasma frequencies missed the measured ones by 13% in the median and were mostly too high, most of all in the magnets Fe and FeSn, at 1.7 and 2.6 times the measured."}, "notes": ["BoltzTraP2 interpolated the bands from 5676 irreducible k-points. The sums over the Fermi surface are at 300 K, without spin–orbit coupling. The plasma frequency is Drude's, unscreened. All electrons are taken to have one mean free path λ, which isn't calculated. Correlations that make electrons heavier are left out."], "structure": {"cell": {"a": 8.655, "b": 4.433, "c": 8.085}, "sites": [["Ba", "2e", 0.25, 0, 0.3905], ["Ru", "2e", 0.25, 0, 0.819], ["In", "2a", 0, 0, 0], ["In", "2f", 0.25, 0.5, 0.0519], ["In", "4j", 0.0724, 0.5, 0.7072]], "relaxed_in": "r²SCAN", "starting_structure": "a calculated one from the Open Quantum Materials Database"}, "values": {"plasma_frequency_eV": 3.4, "rms_fermi_velocity_1e5_m_per_s": 4.38, "resistivity_times_mean_free_path_1e-16_ohm_m2": 20.5, "lowest_plasma_frequency_eV": 2.64, "highest_plasma_frequency_eV": 4.28, "resistivity_times_mean_free_path_along_best_axis_1e-16_ohm_m2": 13.7, "resistivity_times_mean_free_path_along_worst_axis_1e-16_ohm_m2": 31.9}, "ground_state": {"method": "r²SCAN", "program": "dft", "energy_above_hull_meV_per_atom": 81, "magnetic_order": "none"}, "notes_on_the_results": {"notes": ["The plasma frequency is 4.28 eV along b, 3.08 along a and 2.64 along c, with a root mean square of 3.40. On their own k-mesh, these sums have 0.60 states per eV and atom at the Fermi level.", "The resistivity times λ is 13.7 × 10⁻¹⁶ Ω m² along b, 23.6 along a and 31.9 along c, with a harmonic mean of 20.5."]}, "run_times": {"this_property": ["r²SCAN single point with band energies, 15 runs (12 atoms, 160 k-points): from 9 s (bands at 60 k-points) to 2.3 min (bands at 1,419 k-points) on 16 vCPUs, summing to 10 min.", "BoltzTraP2, band interpolation and Boltzmann transport, 5 runs (12 atoms, 7 bands): from 3 s (60 irreducible k-points) to 24 s (2,040 irreducible k-points) on 4 vCPUs (Intel Xeon), summing to 40 s.", "BoltzTraP2, band interpolation and Boltzmann transport (12 atoms, 7 bands, 5,676 irreducible k-points): 1.8 min on 32 vCPUs (AMD EPYC).", "Together these used 3.7 vCPU-hours."]}}